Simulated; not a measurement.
{"formula": "Y2PdIn8", "space_group": "P4/mmm", "property": "relaxed structure and formation energy", "method": {"name": "r²SCAN", "program": "dft", "known_error": "On alloys and other crystals with few anions or none in our tests, it missed measured formation enthalpies by 0.05 eV per atom and volumes by 1.5% on average. Its competing phases and elements may have used any of our builds. Put on one zero, their energies agreed within 0.13 meV per atom in nine of ten, but about one magnetic run in fifty ended in another state."}, "notes": ["A learned potential took the relaxation's first steps, and DFT finished it. No distortion of lower symmetry was looked for, except any that an order of spins or orbitals brings, so the crystal may be unstable against one.", "The hull is built from a list of measured and predicted phases of these elements, in the same method. Most of those were relaxed by a learned potential and then loosely by DFT, which in a few left the potential's cell as it was.", "In our tests the cohesive energies of 22 transition metals missed by 0.4 eV per atom on average, and a compound carries its elements' errors in proportion.", "The states at the Fermi level are averaged over about 0.1 eV.", "A label such as In1 counts that element's sites, in the structure's order.", "The formation energy is relative to hcp Y (ferromagnetic in r²SCAN, unlike the real metal; the moments lower that metal by about 40 meV per Y atom), fcc Pd (ferromagnetic in r²SCAN, unlike the real metal; the moments lower that metal by about 10 meV per Pd atom) and tetragonal In.", "Our list of phases has no other structure of this formula, so none was compared."], "structure": {"cell": {"a": 4.663, "c": 12.032}, "sites": [["Y", "2g", 0, 0, 0.3122], ["Pd", "1a", 0, 0, 0], ["In", "2e", 0, 0.5, 0.5], ["In", "2h", 0.5, 0.5, 0.3082], ["In", "4i", 0, 0.5, 0.1258]], "relaxed_in": "r²SCAN", "before_relaxation": {"source": "a calculated one from the Open Quantum Materials Database", "space_group": "P4/mmm", "cell": {"a": 4.708, "c": 12.157}, "sites": [["Y", "2g", 0, 0, 0.31], ["Pd", "1a", 0, 0, 0], ["In", "2e", 0, 0.5, 0.5], ["In", "2h", 0.5, 0.5, 0.3075], ["In", "4i", 0, 0.5, 0.1261]]}}, "values": {"formation_energy_eV_per_atom": -0.521, "energy_above_hull_meV_per_atom": 2, "cohesive_energy_eV_per_atom": 3.39, "band_gap_eV": 0.0, "states_at_fermi_level_per_eV_per_atom": 0.38, "unenhanced_sommerfeld_coefficient_mJ_per_K2_per_mol_of_atoms": 0.89, "density_g_per_cm3": 7.63, "volume_Å3_per_atom": 23.78, "magnetic_order": "none", "dimensions_of_bonding": 3, "is_polar": false, "nearest_neighbours_Å": {"Pd–In": 2.78, "In–In": 3.03, "Y–In": 3.23}, "neighbours": {"Y": "12 In (4 at 3.23, 4 at 3.25 and 4 at 3.30 Å)", "Pd": "8 In at 2.78 Å [cube]", "In1": "4 Y at 3.25 Å and 8 In (4 at 3.28 and 4 at 3.30 Å) [cuboctahedron]", "In2": "8 In (4 at 3.20 and 4 at 3.28 Å) and 4 Y at 3.30 Å [cuboctahedron]", "In3": "2 Pd at 2.78 Å, 7 In (1 at 3.03, 2 at 3.20 and 4 at 3.30 Å) and 2 Y at 3.23 Å"}, "shortest_distances_of_other_pairs_Å": {"Y–Pd": 3.76}, "lowest_mixture_of_other_formulas": [{"formula": "YIn3", "space_group": "Pm-3m", "share_of_atoms": 0.545, "formation_energy_eV_per_atom": -0.528, "structure_is_from": "the Materials Project"}, {"formula": "YPd2In7", "space_group": "I4/mmm", "share_of_atoms": 0.455, "formation_energy_eV_per_atom": -0.517, "structure_is_by_analogy": true}], "energy_above_that_mixture_meV_per_atom": 2}, "notes_on_the_results": {"notes": ["The relaxed crystal is itself among the listed phases, one built by analogy with a form of Sm₂PdIn₈.", "No lower state came from starting with parallel or opposed spins."]}, "run_times": {"relaxation_and_ground_state": ["The learned potential PET-MAD, first guess at the structure, which DFT may not use (11 atoms): 10 s on 4 vCPUs (Intel Xeon).", "r²SCAN single point, 6 runs (11 atoms): from 8 s (32 k-points, spin-polarised) to 25 s (128 k-points, spin-polarised, light settings) on 4 vCPUs (AMD EPYC), summing to 98 s.", "r²SCAN single point, 4 runs (22 atoms, 64 k-points, spin-polarised, light settings): 10 to 18 s each on 16 vCPUs (AMD EPYC), summing to 55 s.", "r²SCAN relaxation, 2 runs (11 atoms, 4 steps): 8 s (144 k-points) and 12 s (324 k-points) on 16 vCPUs (AMD EPYC).", "r²SCAN single point with band energies (11 atoms, 196 k-points, bands at 101 k-points): 13 s on 16 vCPUs (AMD EPYC).", "Together these used 31 vCPU-minutes."]}}